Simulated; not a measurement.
{"formula": "YbP", "space_group": "Fm-3m", "property": "relaxed structure and ground state", "method": {"name": "PBE0", "program": "dft", "in_general": "The crystal is relaxed with density functional theory in a plane-wave PAW code, using PBE0, a hybrid functional with a quarter of exact exchange, with spin. DFT starts from a learned potential's guess (PET-MAD or PET-OMat) where that lies near the starting structure, and from the starting structure too where the guess goes far. A few collinear magnetic orders are tried wherever a moment survives, and the relaxation keeps the starting symmetry unless such an order lowers it. All this is at 0 K, for perfectly ordered crystals, without zero-point energy, spin–orbit coupling, a Hubbard U or long-range dispersion forces. Here r²SCAN relaxes each crystal first and searches its magnetic orders. PBE0 then relaxes it again on a coarser k-mesh, and its energy is corrected to the usual mesh by the change that r²SCAN shows between the two. In HSE06, where we tested it, that leaves an error of about 2 meV per atom in an insulator, and up to 20 in a metal. Where both functionals give a crystal no moments and a gap of over 0.15 eV, and r²SCAN shows that the coarser mesh displaces its structure, that is corrected in the same way."}, "notes": ["Yb's 4f electrons are in the valence. Functionals often place such levels poorly, and we haven't tested PBE0 on them.", "PBE0 began from r²SCAN's result, and ran on a coarser k-mesh. Its energy is corrected to the usual mesh by the change that r²SCAN shows between the two, which in a metal leaves it uncertain by 5 to 20 meV per atom."], "structure": {"cell": {"a": 5.628}, "sites": [["Yb", "4a", 0, 0, 0], ["P", "4b", 0.5, 0.5, 0.5]], "relaxed_in": "PBE0", "starting_structure": "a calculated one from the Materials Project", "before_relaxation": {"space_group": "Fm-3m", "cell": {"a": 5.8}, "sites": [["Yb", "4a", 0, 0, 0], ["P", "4b", 0.5, 0.5, 0.5]]}}, "values": {"volume_Å3_per_atom": 22.28, "density_g_per_cm3": 7.6, "formation_energy_eV_per_atom": -1.156, "band_gap_eV": 0.0, "magnetic_order": "ferromagnetic", "net_spin_moment_μB_per_formula_unit": 0.66, "largest_atomic_spin_moment_μB": 1.0}, "notes_on_the_results": {"notes": ["Relaxed YbP: space group Fm-3m, 2 atoms in the primitive cell, 22.28 Å³ per atom, 7.60 g/cm³", "Neighbours: Yb has 6 P at 2.81 Å [YbP₆ octahedron]. P has 6 Yb at 2.81 Å. The shortest Yb–Yb distance is 3.98 Å.", "Formation energy: −1.156 eV per atom, from fcc Yb (space group Fm-3m) and black P (space group Cmce; measured enthalpies start from red P or else from white P, which lies higher).", "Magnetism: undecided, since no other order was obtained on this structure. The results here are for the one that reached it, which is ferromagnetic, with a net moment of 0.66 μB per formula unit (μ₀M = 0.173 T). That doubt is from r²SCAN's search. The moments within atomic spheres, whose radii are about 0.4 of each atom's shortest bond and so grow with it, are Yb 1.00 and 0.35 μB. This order is the lowest that a search in r²SCAN found from four collinear starts.", "This order strains the crystal by up to 0.8% and shifts atoms by up to 0.05 Å, which is averaged out in the structure above.", "r²SCAN had relaxed the crystal to 22.02 Å³ per atom.", "Band gap (PBE0): none, so it is a metal. The run keeps the crystal's symmetry, so it would miss a gap that needs orbitals or charges to order."]}, "run_times": {"this_calculation": ["r²SCAN single point, 9 runs: from 2 s (2 atoms, 11×11×11 k-mesh, light settings) to 1.9 min (4 atoms, 864 k-points, spin-polarised, light settings) on 4 vCPUs, summing to 5.2 min.", "r²SCAN single point, 2 runs (4 atoms, 2,704 k-points, spin-polarised): 65 s to 2.3 min each on 16 vCPUs.", "r²SCAN relaxation, 2 runs (2 atoms, spin-polarised): 38 s (17×17×17 k-mesh, 4 steps) and 81 s (12×12×12 k-mesh, 5 steps) on 4 vCPUs.", "r²SCAN relaxation, 2 runs (4 atoms, 2,916 k-points, spin-polarised): 59 s (5 steps) and 2.1 min (4 steps) on 16 vCPUs (AMD EPYC).", "PBE0 relaxation (4 atoms, 256 k-points, spin-polarised, 5 steps): 9.7 min on 16 vCPUs (Intel Xeon).", "Together these used 4.8 vCPU-hours."]}}